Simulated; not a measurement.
{"formula": "Cu2MgAlTe4", "space_group": "I-42m", "property": "optical response and colour of a metal", "method": {"name": "r²SCAN+rVV10", "program": "dft", "known_error": "In our tests on 21 metals, its reflectance near 633 nm missed the measured one by 4 percentage points in the median, but by 19 to 28 in copper, TiN and AuAl₂, and in an earlier test by 38 in VN."}, "notes": ["The spectrum is that of independent particles, without local fields or spin–orbit coupling. The free electrons' damping isn't calculated, but taken as 0.1 eV. The transitions between bands are smeared by 0.1 eV, and their lifetimes, which would smooth peaks and dips, are left out.", "A reflectance is a flat surface's at normal incidence, and the colour is that of its mirror reflection in daylight. They and ε are means over polarisations. The film is free-standing and has that mean ε, and the sunlight is AM1.5G. The sphere is far smaller than the wavelength, and a value for a range is a mean over photon energy.", "r²SCAN+rVV10 puts the filled d bands of Cu too high, so any transitions from them begin too low, in a true metal by some tenths of an eV.", "The lowest plasmon is taken as the first energy at which ε₁ rises through zero with an ε₂ under 2, or under 5 if that zero is sharp. The strongest peak of energy loss can lie far higher."], "values": {"unscreened_plasma_energy_of_free_electrons_eV": 2.69, "least_unscreened_plasma_energy_over_polarisations_eV": 2.41, "polarisation_of_plasmon_and_onset": "across c", "lowest_plasmon_eV": 1.34, "interband_onset_eV": null, "width_of_clear_window_above_plasmon_eV": 1.48, "reflectance_percent": {"450 nm": 25, "550 nm": 18, "633 nm": 15, "650 nm": 14}, "permittivity_at_633_nm": {"ε1": 5.0, "ε2": 0.86}, "interband_ε2": {"0.5 eV": 14, "0.75 eV": 4.7, "1 eV": 2.9, "1.25 eV": 0.96, "1.5 eV": 0.39, "2 eV": 0.77, "3 eV": 2.5, "5 eV": 8.9}, "colour_CIELAB": {"L*": 49, "a*": 0, "b*": -13, "C*": 13}, "sunlight_absorbed_by_an_opaque_piece_percent": 72, "daylight_through_a_10_nm_film_percent": 88, "width_of_hyperbolic_range_eV": 0.0, "absorption_of_a_small_sphere_in_water_um2_per_um3": {"400 to 700 nm": 1.9, "700 to 1350 nm": 15}, "mean_interband_ε2_from_800_to_2500_nm": 3.7}, "structure": {"cell": {"a": 6.069, "c": 12.146}, "sites": [["Cu", "4d", 0, 0.5, 0.25], ["Mg", "2a", 0, 0, 0], ["Al", "2b", 0, 0, 0.5], ["Te", "8i", 0.2399, 0.2399, 0.3658]], "relaxed_in": "r²SCAN+rVV10", "starting_structure": "a calculated one from the Alexandria database"}, "ground_state": {"method": "r²SCAN+rVV10", "program": "dft", "energy_above_hull_meV_per_atom": 46, "magnetic_order": "none"}, "notes_on_the_results": {"notes": ["The free electrons' plasma energy is 2.69 eV (2.8 across c and 2.4 along c). The plasmon is given for light polarised across c, where the crystal conducts best. With the transitions between bands, the lowest plasmon lies at 1.34 eV, where that polarisation's ε₁ rises through zero and ε₂, with the free electrons' part, is 0.95. By axis, the lowest plasmons are: 1.34 eV across c and 1.22 eV along c.", "Up to 8 eV, the mean ε₂ of the transitions between bands has local peaks of 0.76 at 2.0 eV and 13 at 4.4 eV. For light polarised across c, the ε₂ of the transitions between bands is already over 1 at 0.3 eV, the lowest energy that is looked at, so no onset is given. But it falls under 1 higher up. Counting only energies below 5 eV, it stays there longest from 1.25 eV, and that stretch ends at 2.82 eV. It stays under 1 from the plasmon up to 2.82 eV, which is a clear window of 1.48 eV.", "At 633 nm, depending on the polarisation, it reflects 14% across c and 17% along c, a contrast of 3 points.", "Between 0.5 and 5 eV, a small sphere of it in water absorbs with its most prominent peak at 1.13 eV, where its cross-section for each volume is 42 μm² per μm³ and ε is −3.0 + 2.3i for the polarisation that absorbs most. The sphere's plasmon needs ε₁ near −3.5 and a small ε₂.", "From 4.47 eV to 4.86 eV, ε₁ is negative for one polarisation and positive for another, and that is the widest of several such stretches. But to count as hyperbolic it has to be larger in size than ε₂ in both, and no such range is 0.05 eV wide. Within that stretch it comes nearest at 4.72 eV, where ε is 4.8 + 11i across c and −2.2 + 8.6i along c."]}, "run_times": {"this_property": ["r²SCAN+rVV10 single point with independent-particle optics (8 atoms, 245 k-points, 120 bands, k·p interpolation between the k-points): 76 s on 4 vCPUs (Intel Xeon)."]}}